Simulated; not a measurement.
{"formula": "K6CdBr8", "space_group": "Fm-3m", "property": "refractive index and optical absorption", "method": {"name": "r²SCAN+rVV10 by independent particles, moved to HSE06's gap, without excitons, local fields, phonons or spin–orbit coupling", "program": "dft", "known_error": "In our tests on 54 crystals with direct gaps over 1.2 eV, it missed the refractive index measured below the gap by 3% on average, while Abbe numbers were about a quarter too high, and absorption near the edge was often only half the measured."}, "notes": ["The onsets rest on HSE06's gap, which is too narrow in such halides, and leave out excitons, which lower a real edge and so take back part of that error. In our tests on five, that gap lay from 1.5 eV under the measured edge of absorption to 0.3 above it.", "The remaining notes are on the crystal's structure and ground state.", "The gap of a halide in r²SCAN+rVV10 is typically 25 to 35% too narrow, by our tests."], "caution": "Some of these results are doubtful; see the notes after them.", "structure": {"cell": {"a": 12.948}, "sites": [["K", "24d", 0, 0.25, 0.25], ["Cd", "4a", 0, 0, 0], ["Br", "8c", 0.25, 0.25, 0.25], ["Br", "24e", 0.2177, 0, 0]], "relaxed_in": "r²SCAN+rVV10", "starting_structure": "a calculated one, made by putting other elements into a structure from the Materials Project or the Crystallography Open Database and relaxing it with the learned potential PET-OMat"}, "values": {"refractive_index_at_long_wavelengths": 1.64, "electronic_permittivity": 2.69, "refractive_index_at_589_nm": 1.67, "abbe_number": 33, "onset_of_direct_absorption_at_1_per_μm_eV": 4.83, "onset_above_band_gap_eV": 0.16, "onset_of_direct_absorption_at_10_per_μm_eV": 5.41, "direct_absorption_at_589_nm_per_μm": 0, "efficiency_of_an_ideal_solar_cell_0.5_μm_thick_by_direct_absorption_percent": 0.0}, "ground_state": {"method": "r²SCAN+rVV10", "program": "dft", "energy_above_hull_meV_per_atom": 18, "magnetic_order": "none"}, "notes_on_the_results": {"notes": ["Every transition is moved up by 0.68 eV, which makes the least direct gap 4.68 eV, as in HSE06. That is also its band gap, to within 0.02 eV.", "The transition across r²SCAN+rVV10's least direct gap, at Γ, is forbidden or nearly so: its Kane energy 2|p|²/m is under 0.01 eV. The first transition at that point whose mean Kane energy is 1 eV or more lies 0.13 eV higher.", "Up to 12 eV, the mean ε₂, smoothed by 0.1 eV, has 5 peaks, of which the lowest in energy and the most prominent are 1.2 at 5.7 eV, 2.7 at 6.9 eV, 3.7 at 8.1 eV and 4.1 at 10.4 eV.", "Spin–orbit coupling, which is left out, narrows the band gap by 0.06 eV, and may move the onsets by as much."]}, "run_times": {"this_property": ["HSE06 single point with band energies (15 atoms, 2×2×2 k-mesh, bands at 1 k-point): 8 s on 16 vCPUs (AMD EPYC).", "r²SCAN+rVV10 single point with independent-particle optics (15 atoms, 3×3×3 k-mesh, 157 bands, k·p interpolation between the k-points): 76 s on 4 vCPUs (Intel Xeon).", "r²SCAN+rVV10 single point with independent-particle optics (15 atoms, 3×3×3 k-mesh, 1 k-point for the optics, 43 empty bands): 32 s on 4 vCPUs (Intel Xeon).", "Together these used 9.3 vCPU-minutes."]}}